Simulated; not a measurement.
{"formula": "Al2S3", "space_group": "I4_1/amd", "property": "surface energy and band edges", "of": {"face": "(1 1 2)", "termination": "half a plane of AlS2, with AlS2 at 0.80 Å and S at 1.45 Å beneath it as cut"}, "method": {"name": "r²SCAN on a slab, with HSE06 for the band edges that are marked so", "program": "dft", "known_error": "In our tests on ten faces, ionisation energies were on average 0.4 eV off in HSE06 and 0.8 in r²SCAN, and up to 1.1 and 1.7 too low (MgO), and seven faces' affinities 0.3 and 0.4 eV off on average, and up to 0.9 and 1.2; the surface energy is untested."}, "notes": ["The cut leaves half of one plane on each side, and a face that ends in a whole plane can have very different values.", "The cut breaks 11.4 Al–S (2.27 to 2.51 Å) bonds per nm², for the two new faces together.", "The slab is bare and stoichiometric. A learned potential (PET-OMat) chose its cut and starting positions, from which r²SCAN relaxed it, with its middle held. A reconstruction may have been missed.", "The remaining notes are on the crystal's structure and ground state.", "The gap in r²SCAN is typically 20 to 30% too narrow, by our tests."], "caution": "Some of these results are doubtful; see the notes after them.", "values": {"surface_energy_J_per_m2": 0.43, "ionisation_energy_eV": 6.49, "electron_affinity_eV": 4.42, "ionisation_energy_hse06_eV": 6.88, "electron_affinity_hse06_eV": 4.29, "gap_at_face_eV": 2.07, "tensile_surface_stress_averaged_over_directions_N_per_m": 1.1, "outer_atoms_move_out_from_slab_middle_A": {"S": {"least": 0.06, "greatest": 0.19}, "Al": -0.45}}, "structure": {"origin_choice": 2, "cell": {"a": 7.049, "c": 29.966}, "sites": [["Al", "8c", 0, 0, 0], ["Al", "8e", 0, 0.25, 0.2047], ["Al", "16h", 0, 0.0204, 0.6683], ["S", "16h", 0, 0.0072, 0.7496], ["S", "16h", 0, 0.013, 0.078], ["S", "16h", 0, 0.0192, 0.4131]], "relaxed_in": "r²SCAN", "starting_structure": "a calculated one from the Materials Project", "slab": {"atoms": 200, "thickness_A": 23.6, "surface_cell": {"a": 9.97, "b": 15.79, "gamma": 90.0}}}, "ground_state": {"method": "r²SCAN", "program": "dft", "energy_above_hull_meV_per_atom": 0, "magnetic_order": "none"}, "notes_on_the_results": {"notes": ["Relaxing forms new Al–S bonds of 2.49 Å in place of severed ones.", "It moves Al atoms by up to 2.0 Å, so the values are of a face that has rearranged, and may no longer end as it was cut.", "Another cut of this face, which the learned potential puts about as low or lower, wasn't calculated to the end or failed a check."]}, "run_times": {"this_property": ["The learned potential PET-OMat, first guess at the structure, which DFT may not use (40 atoms): 12 s on 4 vCPUs (AMD EPYC).", "The learned potential PET-OMat, screening and relaxations of candidate slabs, 4 runs: from 2.4 min (at most 128 atoms, 1 face) to 11 min (at most 128 atoms, 10 faces) on 16 vCPUs (AMD EPYC), summing to 22 min.", "r²SCAN relaxation in a fixed cell, 8 runs (cell with vacuum): from 12 s (40 atoms, 9 k-points, 4 steps) to 2.2 min (200 atoms, 4 k-points, 6 steps) on 16 vCPUs (AMD EPYC), summing to 10 min.", "r²SCAN single point, 5 runs (40 atoms): from 20 s (4 k-points, cell with vacuum) to 39 s (36 k-points) on 4 vCPUs (AMD EPYC), summing to 2.4 min.", "r²SCAN single point, 14 runs: from 12 s (40 atoms, 45 k-points) to 6.9 min (200 atoms, 24 k-points, cell with vacuum) on 16 vCPUs (AMD EPYC), summing to 23 min.", "r²SCAN single point with band energies, 4 runs (cell with vacuum): from 29 s (80 atoms, 9 k-points, bands at 10 k-points) to 5.3 min (200 atoms, 6 k-points, bands at 14 k-points) on 16 vCPUs (AMD EPYC), summing to 16 min.", "r²SCAN single point with band energies, 2 runs (40 atoms, bands at 1 k-point): 15 s (9 k-points) and 20 s (25 k-points) on 4 vCPUs (AMD EPYC).", "HSE06 single point with band energies (40 atoms, 25 k-points, bands at 1 k-point): 26 s on 32 vCPUs (AMD EPYC).", "HSE06 single point, 4 runs (cell with vacuum): from 25 s (40 atoms, 4 k-points) to 2.8 min (120 atoms, 2 k-points) on 16 vCPUs (AMD EPYC), summing to 8.3 min.", "Together these used 22 vCPU-hours.", "These runs were for 5 cuts of its faces together."]}}